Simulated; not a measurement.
{"formula": "La2PdAg", "space_group": "P2_1/m", "property": "orbital make-up of the electronic states", "method": {"name": "r²SCAN, with Löwdin's projections of the states", "program": "our DFT code", "known_error": "In our tests on 61 crystals, our DFT code and VASP agreed within 0.05 eV on a centre and 1 point on a share nine times in ten, but another choice of orbitals often changes a share by 10 to 60% of itself, and typically moves a centre by 0.1 eV, or by 0.3 for an early metal's d and 0.7 for a metal's p."}, "notes": ["Our DFT code projects the states on free atoms' orbitals, made orthogonal by Löwdin's method, and our own script averages over energy, so counts and shares are approximate.", "A shell's centre is the mean energy of the middle 80% of its filled states, over all its element's atoms, and its marks are the means around their 10% and 90% points. Its count includes its share of the bonds, so a formally empty shell has one too.", "Energies are from the Fermi level, and states are counted down to −12 eV, or −17 for La 5d. A shell may have gaps between its marks, so its centre is a mean and needn't be a level. Weight in a distant band can pull a mark far out, and the centre too.", "Densities of states are of both spins, and are converged to about 5%, except beside narrow peaks and in dips. Those at the Fermi level are averaged over about 0.1 eV, so beside a steep edge they take in its tail.", "The rest of the states lies in shells that aren't named, such as most elements' outer s, or in no orbital, as between the atoms. Most metals' empty p shells aren't projected on, so their neighbours' counts and shares take in part of that weight.", "The d shell of La is wide enough to take in part of the neighbours' states, so its weight in the filled states and at the Fermi level can be too high.", "The f shell of La is empty in the free atom, so its count is mixed in from other states, and its weight in the filled states and at the Fermi level depends much on the projection."], "structure": {"cell": {"a": 6.114, "b": 4.773, "c": 8.022, "beta": 111.79}, "sites": [["La", "2e", 0.2194, 0.25, 0.433], ["La", "2e", 0.2411, 0.25, 0.925], ["Pd", "2e", 0.6597, 0.25, 0.2944], ["Ag", "2e", 0.6731, 0.25, 0.7918]], "relaxed_in": "r²SCAN", "starting_structure": "a calculated one from the Alexandria database"}, "values": {"filled_shells": {"La 5d": {"electrons_per_atom": 2.1, "centre_eV": -1.8, "lower_mark_eV": -4.5, "upper_mark_eV": -0.2}, "La 4f": {"electrons_per_atom": 0.1, "centre_eV": -1.91, "lower_mark_eV": -4.8, "upper_mark_eV": -0.1}, "Pd 4d": {"electrons_per_atom": 9.2, "centre_eV": -3.25, "lower_mark_eV": -3.8, "upper_mark_eV": -2.8}, "Ag 4d": {"electrons_per_atom": 9.7, "centre_eV": -5.41, "lower_mark_eV": -5.5, "upper_mark_eV": -5.0}}, "states_at_the_fermi_level_per_eV_per_atom": 0.92, "mean_states_per_eV_per_atom_in_ranges_from_the_fermi_level": {"−1.5 to 0 eV": 0.5, "−0.3 to 0 eV": 0.87, "0 to 0.3 eV": 0.89, "0 to 1.5 eV": 1.29}, "shares_at_the_fermi_level_percent": {"La 5d": 68, "La 4f": 7, "Pd 4d": 4, "Ag 4d": 1, "the rest": 21}, "states_at_the_fermi_level_per_eV_per_atom_of_its_element": {"La 5d": 1.24, "La 4f": 0.12, "Pd 4d": 0.13, "Ag 4d": 0.043}}, "ground_state": {"method": "r²SCAN", "program": "our DFT code", "energy_above_hull_meV_per_atom": 17, "magnetic_order": "none"}, "notes_on_the_results": {"notes": ["Within 1.5 eV of the Fermi level the density of states, per eV and atom and averaged over about 0.1 eV, is highest (1.90) at +1.20 eV. Within 1.5 eV of the Fermi level it is lowest (0.065) at −1.45 eV.", "The remaining notes are on the crystal's structure and ground state.", "Another structure of this formula, one built by analogy with a form of La₂CoAg, in space group P2_1/m too but with its atoms arranged differently, lies 10 meV per atom below the crystal."]}, "run_times": {"this_property": ["Our DFT code, r²SCAN single point with density of states (8 atoms, 240 k-points, 1,512-point k-mesh for the density of states): 35 s on 16 vCPUs (AMD EPYC)."]}}